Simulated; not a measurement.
{"formula": "Rb2CoI5", "space_group": "I4mm", "property": "magnetic ground state among collinear orders", "method": {"name": "r²SCAN+U+rVV10 (U = 2.3 eV on Co)", "program": "dft", "known_error": "On oxides and halides with a U in our tests, it told rightly whether a magnet has a net moment or is an antiferromagnet in 158 of 184, missed measured ordered moments by 0.3 μB on average, and gave an order to 10 of 11 that really have none. Its competing phases and elements may have used any of our builds. Put on one zero, their energies agreed within 0.13 meV per atom in nine of ten, but about one magnetic run in fifty ended in another state."}, "notes": ["The moments are spins alone, and a site's is that within a sphere whose radius is about 0.4 of its atom's shortest bond.", "A label such as I1 counts that element's sites, in the structure's order.", "The values with spin–orbit coupling rest on a further run, with no atom moved and the spins started along c. All the others leave it out.", "The polarisation is averaged over about 0.1 eV."], "caution": "Some of these results are doubtful; see the notes after them.", "structure": {"cell": {"a": 8.413, "c": 9.474}, "sites": [["Rb", "4b", 0, 0.5, 0], ["Co", "2a", 0, 0, 0.2031], ["I", "2a", 0, 0, 0.92], ["I", "8c", 0.222, 0.222, 0.2519]], "relaxed_in": "r²SCAN+U+rVV10 (U = 2.3 eV on Co)", "starting_structure": "a guess, made by putting other elements into a known structure and scaling its cell"}, "values": {"magnetic_order": "ferromagnetic", "kind_of_order_is_decided_in_this_method": true, "net_moment_μB_per_formula_unit": 2.0, "magnetisation_T": 0.07, "site_moments_μB": {"Co": 2.41, "I1": -0.11, "I2": -0.05}, "spin_polarisation_at_fermi_level_percent": 99, "whole_band_gap_of_the_insulating_spin_eV": 1.97, "with_spin_orbit": {"sizes_of_spin_moments_μB": {"Co": 2.42}, "net_spin_moment_μB_per_formula_unit": 2.07}, "without_it_on_the_same_k_points": {"sizes_of_spin_moments_μB": {"Co": 2.41}, "net_spin_moment_μB_per_formula_unit": 2.0}, "list_of_orders": [{"order": "parallel spins", "energy_meV_per_magnetic_atom": 0}, {"order": "spins opposed in half of the Co–Co pairs at 7.60 Å", "energy_meV_per_magnetic_atom": 14.1}, {"order": "spins opposed in all of the Co–Co pairs at 7.60 Å", "energy_meV_per_magnetic_atom": 16.5}, {"order": "spins opposed in 3/4 of the Co–Co pairs at 7.60 Å", "energy_meV_per_magnetic_atom": 18.0}]}, "ground_state": {"method": "r²SCAN+U+rVV10", "program": "dft", "energy_above_hull_meV_per_atom": 103}, "notes_on_the_results": {"notes": ["By their coarse meshes of k-points, the list's energies can be several meV off.", "This is the lowest state found from eight collinear starts. The list's distances and energies, per Co, are from rougher runs with fewer k-points, on the structure relaxed from parallel spins. With the two compared states relaxed and with the full k-points, the best other state lies 11.7 meV per Co higher. The list leaves out the state without moments, which lies at +1222.", "The electrons with a U may settle in several states, and this is the lowest that a search found in this cell. The orbitals with a U have less symmetry than the starting structure, and the atoms were free to follow. A run that starts from free atoms' orbitals, with high parallel spins, ends instead in an insulator. That lies 38 meV per atom above the lowest state that a search of the orbitals finds, with both on a starting guess that a learned potential had relaxed and DFT hadn't.", "It is a half-metal, with its gap in the minority spin.", "The crystal comes out as a metal with its U, which suits insulators: a U favours moments, and an order of charges or orbitals that would open a gap can be missed.", "Spin–orbit coupling takes the ground state's density of states at the Fermi level from 0.09 to 0.13 per eV per atom."]}}